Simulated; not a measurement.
{"formula": "Ca2Ir2Ga3Al", "space_group": "Cm", "property": "Bader charges", "method": {"name": "r²SCAN, with Bader's analysis of the density", "program": "our DFT code", "known_error": "In our tests on over 100 crystals, our DFT code's and VASP's mean charges of an element differed by 0.01 e in the median, and by about 0.3 e at most, in perchlorates, where our DFT code's match a calculation with all the electrons."}, "notes": ["Sites are numbered by element in the order of the structure's list, and are given only where an element's atoms differ by 0.05 e or more.", "A Bader charge is not an oxidation state: in a salt it's usually smaller, and in an alloy it also counts how the atoms share the space.", "Our own script averages the atoms' charges, and gives any maximum of the density on a bond between two like atoms of a non-metal or metalloid to those atoms.", "Electrons between the atoms, as in an electride, count as an atom's unless the density has a maximum there.", "The values leave out spin–orbit coupling."], "structure": {"cell": {"a": 10.533, "b": 4.145, "c": 7.15, "beta": 90.45}, "sites": [["Ca", "2a", 0, 0, 0], ["Ca", "2a", 0.1218, 0, 0.5061], ["Ir", "2a", 0.2739, 0, 0.0044], ["Ir", "2a", 0.8448, 0, 0.5064], ["Ga", "2a", 0.3981, 0, 0.3098], ["Ga", "2a", 0.3988, 0, 0.6984], ["Ga", "2a", 0.7186, 0, 0.8093], ["Al", "2a", 0.7325, 0, 0.1953]], "relaxed_in": "r²SCAN", "starting_structure": "a calculated one from the Open Quantum Materials Database"}, "values": {"mean_charges_e": {"Ca": 1.4, "Ir": -2.24, "Ga": 0.06, "Al": 1.5}, "charges_of_unlike_sites_e": {"Ir1": -2.44, "Ir2": -2.04, "Ga1": 0.04, "Ga2": 0.1, "Ga3": 0.06}, "mean_basin_volumes_Å3": {"Ca": 13.9, "Ir": 29.5, "Ga": 19.2, "Al": 11.7}}, "ground_state": {"method": "r²SCAN", "program": "our DFT code", "energy_above_hull_meV_per_atom": 84, "magnetic_order": "none"}, "run_times": {"this_property": ["Our DFT code, r²SCAN single point with Bader charges (8 atoms, 576 k-points): 18 s on 16 vCPUs (AMD EPYC)."]}}